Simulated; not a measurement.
{"formula": "PuPtIn", "space_group": "P-62m", "property": "Bader charges", "method": {"name": "r²SCAN, with Bader's analysis of the density", "program": "our DFT code", "known_error": "In our tests on over 100 crystals, our DFT code's and VASP's mean charges of an element differed by 0.01 e in the median, and by about 0.3 e at most, in perchlorates, where our DFT code's match a calculation with all the electrons."}, "notes": ["Sites are numbered by element in the order of the structure's list, and are given only where an element's atoms differ by 0.05 e or more.", "A Bader charge is not an oxidation state: in a salt it's usually smaller, and in an alloy it also counts how the atoms share the space.", "Our own script averages the atoms' charges, and gives any maximum of the density on a bond between two like atoms of a non-metal or metalloid to those atoms.", "Electrons between the atoms, as in an electride, count as an atom's unless the density has a maximum there.", "The values leave out spin–orbit coupling.", "The remaining notes are on the crystal's structure and ground state.", "A partly filled 5f shell has several states in r²SCAN, and a calculation can end in one that is up to 0.1 eV per atom above the lowest, with another gap and another ranking of the magnetic orders. In our tests, r²SCAN's volumes for metals with moments on plutonium ran from 6% too small to 10% too large.", "The ground state's moments on plutonium are the spins alone, without the orbital moments that spin–orbit coupling brings. The real moments on plutonium, and their order, may be quite different, and in many such metals they vanish.", "DFT can miss strong correlation in the 5f bands of plutonium, so the real states at the Fermi level may be quite different.", "r²SCAN can give a metal moments that are too large, or that the real one lacks, and can choose the wrong order."], "caution": "The crystal's structure or ground state is in some doubt; see the notes after the results.", "structure": {"cell": {"a": 7.629, "c": 4.008}, "sites": [["Pu", "3f", 0.4137, 0, 0], ["Pt", "1a", 0, 0, 0], ["Pt", "2d", "1/3", "2/3", 0.5], ["In", "3g", 0.7482, 0, 0.5]], "relaxed_in": "r²SCAN", "starting_structure": "a calculated one from the Open Quantum Materials Database"}, "values": {"mean_charges_e": {"Pu": 1.37, "Pt": -1.57, "In": 0.2}, "charges_of_unlike_sites_e": {"Pt1": -1.5, "Pt2": -1.6}, "mean_basin_volumes_Å3": {"Pu": 21.3, "Pt": 25.7, "In": 20.3}}, "ground_state": {"method": "r²SCAN", "program": "our DFT code", "energy_above_hull_meV_per_atom": 0, "magnetic_order": "antiferromagnetic", "kind_of_order_is_decided_in_this_method": false}, "notes_on_the_results": {"notes": ["The remaining notes are on the crystal's structure and ground state.", "The magnetic order is undecided, since the lowest states are too close to rank with confidence.", "In its magnetic order, a distortion shifts atoms by up to 0.01 Å, which is averaged out in the structure that is given."]}, "run_times": {"this_property": ["Our DFT code, r²SCAN single point with Bader charges (18 atoms, 294 k-points, spin-polarised): 66 min on 16 vCPUs (Intel Xeon)."]}}